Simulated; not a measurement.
{"formula": "SmRh2", "space_group": "Fd-3m", "property": "relaxed structure and ground state", "method": {"name": "AM05", "program": "VASP 6.6.1", "in_general": "The crystal is relaxed with density functional theory in VASP, a plane-wave PAW code, using AM05, a GGA functional, with spin. DFT starts from a learned potential's guess (PET-MAD or PET-OMat) where that lies near the starting structure, and from the starting structure too where the guess goes far. A few collinear magnetic orders are tried wherever a moment survives, and the relaxation keeps the starting symmetry unless such an order lowers it. All this is at 0 K, for perfectly ordered crystals, without zero-point energy, spin–orbit coupling, a Hubbard U or long-range dispersion forces. VASP gives the energies, forces and stresses, and our own optimiser moves the atoms and the cell, with the stress corrected for the finite cutoff.", "caveats": ["Holding 4f in the core can leave false steps in formation energy against La and Lu, which keep it in the valence. We haven't measured them in AM05. A frozen 4f shell overstates the lanthanides' contraction. In our r²SCAN tests against measured cells, insulators' volumes were typically 2% too large with Pr or Nd and 1 to 2% too small with Dy to Tm, against 0.5% too large with Y, La or Lu.", "Our PAW files hold the 4f electrons of Sm in the core, as those of a trivalent ion, so its 4f moments and levels are left out unless a method treats that shell by name."]}, "notes": ["Sm is calculated as trivalent, with its 4f electrons held in the core, so their moment and levels are left out.", "Holding 4f in the core can leave false steps in formation energy against La and Lu, which keep it in the valence. We haven't measured them in AM05. A frozen 4f shell overstates the lanthanides' contraction. In our r²SCAN tests against measured cells, insulators' volumes were typically 2% too large with Pr or Nd and 1 to 2% too small with Dy to Tm, against 0.5% too large with Y, La or Lu."], "structure": {"origin_choice": 2, "cell": {"a": 7.49}, "sites": [["Sm", "8a", 0.125, 0.125, 0.125], ["Rh", "16d", 0.5, 0.5, 0.5]], "relaxed_in": "AM05", "starting_structure": "a measured one from the Crystallography Open Database", "before_relaxation": {"space_group": "Fd-3m", "origin_choice": 2, "cell": {"a": 7.54}, "sites": [["Sm", "8a", 0.125, 0.125, 0.125], ["Rh", "16d", 0.5, 0.5, 0.5]]}}, "values": {"volume_Å3_per_atom": 17.51, "density_g_per_cm3": 11.26, "formation_energy_eV_per_atom": -0.656, "band_gap_eV": 0.0, "magnetic_order_without_4f_moments": "none"}, "measured": ["Measured at an unlisted temperature: a = 7.540 Å (Zeitschrift für Metallkunde 64, 197, 1973; COD 1538084). The relaxed volume is 2.0% smaller."], "notes_on_the_results": {"notes": ["Relaxed SmRh₂: space group Fd-3m, 6 atoms in the primitive cell, 17.51 Å³ per atom, 11.26 g/cm³", "Neighbours: Sm has 12 Rh at 3.11 Å and 4 Sm at 3.24 Å. Rh has 6 Rh at 2.65 Å and 6 Sm at 3.11 Å [icosahedron].", "Formation energy: −0.656 eV per atom, from rhombohedral Sm (space group R-3m) and fcc Rh (space group Fm-3m).", "Magnetism: no moments. No lower state came from starting with parallel spins. Sm's 4f moment is left out, since its 4f electrons are held in the core.", "Band gap (AM05): none, so it is a metal. The density of states at the Fermi level, averaged over about 0.1 eV, is 0.46 per eV per atom."]}, "run_times": {"this_calculation": ["The learned potential PET-OMat, first guess at the structure, which DFT may not use (6 atoms): 7 s on 4 vCPUs (AMD EPYC).", "VASP, AM05 single point, 4 runs (6 atoms): from 16 s (6×6×6 k-mesh, light settings) to 31 s (432 k-points) on 16 vCPUs, summing to 95 s.", "The learned potential PET-OMat, finite-difference Hessian to precondition DFT's relaxation (6 atoms): 11 s on 4 vCPUs (AMD EPYC).", "VASP, AM05 relaxation (6 atoms, 6×6×6 k-mesh, 3 steps): 57 s on 16 vCPUs (AMD EPYC).", "VASP, AM05 single point with band energies (6 atoms, 432 k-points, bands at 45 k-points): 44 s on 16 vCPUs (AMD EPYC).", "Together these used 53 vCPU-minutes."]}}